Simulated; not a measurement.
{"formula": "SrCa2", "space_group": "P4/nmm", "property": "orbital make-up of the electronic states", "method": {"name": "r²SCAN, with Löwdin's projections of the states", "program": "our DFT code", "known_error": "In our tests on 61 crystals, our DFT code and VASP agreed within 0.05 eV on a centre and 1 point on a share nine times in ten, but another choice of orbitals often changes a share by 10 to 60% of itself, and typically moves a centre by 0.1 eV, or by 0.3 for an early metal's d and 0.7 for a metal's p."}, "notes": ["Our DFT code projects the states on free atoms' orbitals, made orthogonal by Löwdin's method, and our own script averages over energy, so counts and shares are approximate.", "Densities of states are of both spins, and are converged to about 5%, except beside narrow peaks and in dips. Those at the Fermi level are averaged over about 0.1 eV, so beside a steep edge they take in its tail.", "The rest of the states lies in shells that aren't named, such as most elements' outer s, or in no orbital, as between the atoms. Most metals' empty p shells aren't projected on, so their neighbours' counts and shares take in part of that weight.", "The empty d shells of Sr and Ca are projected on for the shares, and not for the counts.", "The d shells of Sr and Ca are wide enough to take in part of the neighbours' states, so their weight at the Fermi level can be too high."], "caution": "The crystal's structure or ground state is in some doubt; see the notes after the results.", "structure": {"origin_choice": 2, "cell": {"a": 4.085, "c": 17.039}, "sites": [["Sr", "2c", 0.25, 0.25, 0.0955], ["Ca", "2c", 0.25, 0.25, 0.4234], ["Ca", "2c", 0.25, 0.25, 0.7311]], "relaxed_in": "r²SCAN", "starting_structure": "a calculated one from the Alexandria database"}, "values": {"states_at_the_fermi_level_per_eV_per_atom": 1.13, "mean_states_per_eV_per_atom_in_ranges_from_the_fermi_level": {"−1.5 to 0 eV": 0.81, "−0.3 to 0 eV": 1.1, "0 to 0.3 eV": 1.03, "0 to 1.5 eV": 1.66}, "shares_at_the_fermi_level_percent": {"Ca 3d": 40, "Sr 4d": 30, "the rest": 30}, "states_at_the_fermi_level_per_eV_per_atom_of_its_element": {"Sr 4d": 1.02, "Ca 3d": 0.67}}, "ground_state": {"method": "r²SCAN", "program": "our DFT code", "energy_above_hull_meV_per_atom": 19, "magnetic_order": "ferromagnetic", "kind_of_order_is_decided_in_this_method": false}, "notes_on_the_results": {"notes": ["This analysis names no shell of its elements.", "Within 1.5 eV of the Fermi level the density of states, per eV and atom and averaged over about 0.1 eV, is highest (2.33) at +0.85 eV. Within 1.5 eV of the Fermi level it is lowest (0.53) at the lower end of that range.", "The remaining notes are on the crystal's structure and ground state.", "The magnetic order is undecided, since a rougher run with opposed spins, which are slight within the atomic spheres, ended near or below parallel spins and wasn't followed up. DFT often gives a metal weak moments that the real one lacks, so this one's may not be real."]}, "run_times": {"this_property": ["Our DFT code, r²SCAN single point with density of states (6 atoms, 243 k-points, 1,024-point k-mesh for the density of states, spin-polarised): 30 s on 16 vCPUs (Intel Xeon)."]}}